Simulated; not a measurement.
{"title": "A matched pair for the selective deposition of Mo: Mo(PhEt)₂, with no inhibitor, on TiSi₂(001) and on SiO₂", "precursor": "Mo(PhEt)₂ [bis(ethylbenzene)molybdenum]", "co-reactant": "H₂ [hydrogen]", "series": ["Selective deposition: Mo(PhEt)₂ [bis(ethylbenzene)molybdenum], with no inhibitor, on two surfaces. The first is each member in turn, and the second is amorphous SiO₂ with 4.1 OH per nm²", "Selective deposition: each precursor, with no inhibitor, on two surfaces. The first is bare C54-TiSi₂(001), and the second is amorphous SiO₂ with 4.1 OH per nm²"], "method": "Plane-wave PAW DFT, on periodic slabs. Learned potentials quenched any glass and proposed the poses and paths, and r²SCAN+rVV10 refined the lowest, so it gives the structures, bond lengths and charges. The other functionals' energies are single points on those structures, with hybrids only where the slab has a gap. A lower pose or path may exist, and only a few sorts of first reaction were searched.", "known_errors": "Such calculations failed our test of whether they predict a measured selectivity. A kinetic rule, which we fixed beforehand, turned their energies into a call of growth on one surface, on the other, or with no selectivity. It was right for 22 of 50 published cases (44%), where always saying “no selectivity” is right for 25. Of the 25 selective cases it got 6 and had 3 backwards, and it called 9 of the other 25 selective. Where all the functionals agreed it was right for 19 of 38. On 24 further cases it got 11, as does that same guess. This tests the slabs, the energies and that rule together, and says nothing of any one energy's accuracy. The simpler comparisons of rates that are given here weren't tested themselves, and neither they nor the methods' agreement should be read as a forecast of whether or where a film grows. Each surface is one small, ideal patch, which is taken to stay as it is. A rate is that of the most reactive site that was found, however scarce, so a face with few such sites can seem as reactive as one with many. Steps, grain boundaries, dirt, later reactions, the precursor's decomposition in the gas and the growth of nuclei are left out, so a ratio of first steps' rates isn't a film's selectivity. This method's transition states missed our check against measurements: r²SCAN+rVV10 put 18 of 19, mostly of small molecules on silicon and metals, lower against the gas than experiments do, and was off by 0.38 eV on average (76% of their mean size, or 3.7 decades in a rate at 250 °C), and rev-vdW-DF2 by 0.30 eV (59%). A second check judged r²SCAN+rVV10's mean errors by pass marks that we fixed beforehand. Its measurements are mostly of small molecules, and its desorptions mostly of weakly bound ones, near 200 K. The 55 free-energy barriers to desorption from metals were 22% off, mostly too high, which passes, but is no better than guessing one value for all (rev-vdW-DF2 was 30% off, mostly too low, and misses). Without Au and Ag r²SCAN+rVV10's error is 32%, which would miss. The 31 on bare oxides and graphite were 18% off, which passes (rev-vdW-DF2 was 29% off, and misses). The 20 prefactors of desorption were 1.5 decades off, mostly too high, which only just passes, but is no better than guessing one value for all. The 16 free-energy barriers to a first reaction on metals were 26% off, mostly too low, which misses (rev-vdW-DF2 was 26% off, mostly too low, and misses). The 14 free-energy barriers to a layer's decomposition on metals were 51% off, mostly too high, which misses, and is no better than guessing one value for all (rev-vdW-DF2 was 50% off, and misses). The worst was four times too high, in a perfect layer that left its fragments no free site, and 3 more layers gave no value. The 10 chances that a precursor reacts at a collision were 4.2 decades off, too high in 8, which misses, and is no better than guessing one value for all (rev-vdW-DF2 was 4.0 decades off, too high in 8, and misses). About half of those references are our estimates from the dose that saturates a face, whereas the calculation is for its best site. The 12 chances that H₂ or CH₄ reacts at a collision with a metal were 1.6 decades off, too high in 12, which passes (rev-vdW-DF2 was 1.0 decades off, too high in 10, and passes). The 43 full layers' densities were 27% off, which misses. On metals the outcome was right for 42 of 43 molecules that react on heating, and 18 of 27 that leave whole, which misses. Another 5 of its slowest cases hadn't ended. No rate was checked for a precursor of Mo, Ru or Hf, on a native oxide, or for any precursor on a layer. The TiSi₂(001) slab isn't in its lowest form. The values here count from the slab as it was prepared, unless they say otherwise. We didn't test whether a state has taken a lower form. The SiO₂ slab isn't in its lowest form. The values here count from the slab as it was prepared, unless they say otherwise.", "definitions": "Energies are electronic ones, in eV, with no zero-point term. A binding energy, a top and a reaction energy count from the surface and the molecule apart, and are negative where they lie lower. A reaction's top is its highest saddle, or what stands in for one, and its products may lie higher still. Its barrier is that top above the whole molecule's bound state, as it's given. No barrier was searched between that state and the gas or a path's start, so the desorption barrier is taken as the binding's size. A reaction's values are those of the site where its path was followed, and its product may lie lower at another. A table of the fastest reaction's rates takes each method's own fastest at each temperature. A star marks what is bound to the surface, and ·H a molecule or ligand that has taken up a hydrogen.", "rates": {"about": "Rates are by transition-state theory, from each named method's energies on r²SCAN+rVV10's structures, with a value for each temperature. The spread is the range of the methods' logarithms. rev-vdW-DF2 and optB88-vdW are close kin, so their agreement shows little. Gases are ideal, with their translation, rigid rotation, symmetry number and spin. Calculated vibrations are r²SCAN+rVV10's harmonic ones, of the whole molecule and of the surface's light atoms that it engages. A small imaginary one counts as real, and any under 50 cm⁻¹ is raised to that. Estimated vibrations come from a rule of ours, which turns a gas's rigid motions into soft vibrations and is fitted to calculated ones, so their prefactors are only typical ones. On 919 calculated states, most of them outside that fit, it misses the free energy's thermal part by 12% on average (about 13-fold in a rate at 280 °C), and by far more with bulky ligands, so it's shifted to match a like calculated state where there is one. Where H₂ meets a precursor's fragment, the estimate for a top or an added product is instead the median of the like calculated ones, which misses those by 7% on average. Every site is taken to cover 0.2 nm², to match the calculated one, to ignore its neighbours and to trap each molecule that strikes it while it's empty. Desorption follows from that by detailed balance. “At once” marks a constant over kT/h, about 10¹³ s⁻¹, where this theory fails and no spread is given. A reaction's rate is how fast an unreacted site is converted for good, if that were its only reaction. A product can fall back until its by-product leaves, or until a further step uses it up, which is assumed to take a second. Only the time that a site spends unreacted is counted, so a rate can exceed that step's. An H atom that splits off an arriving molecule on a metal is assumed not to return. The rate includes the wait for a molecule, so it can't exceed the collisions, and methods that all reach that limit may still differ on the barrier. Tunnelling, other conformers and a weakly bound molecule's free gliding are left out, so the spread isn't the whole error. These are single steps on an ideal face, and not rates of growth.", "celsius": [150, 250, 350], "pressures_Pa": {"precursor": 10, "co-reactant": 100}}, "surfaces": {"TiSi₂(001)": {"is": "bare C54-TiSi₂(001)", "note": "This four-layer slab takes a slight (2×1) distortion, which is calculated and not a measured one.", "work_function_eV": {"r²SCAN+rVV10": 3.84}}, "SiO₂": {"is": "amorphous SiO₂ with 4.1 OH per nm²", "note": "This is one patch of 1.5 nm² of one glass, whose sites differ from each other and from other patches'. It has strained small rings, and hollows about 5 Å deep.", "slab's_band_edges_from_the_vacuum_eV": {"r²SCAN+rVV10": {"highest_filled": -8.15, "lowest_empty": -1.93}, "HSE06-D3(BJ)": {"highest_filled": -9.09, "lowest_empty": -1.75}}}}, "precursor_on_the_clean_surfaces": {"TiSi₂(001)": {"cell": "1.57 nm², 96 atoms before the gas, 3×3 k-points and 510 eV", "doubts": ["Some of these results are doubtful; see the notes after them."], "whole_molecule": {"held_by": "2 bonds between its Mo and the face's Si, 1 bond between its H and the face's Ti and 3 bonds between its C and the face's Ti", "shortest_distances_Å": {"its Mo to the face's Si": 2.49, "its H to the face's Ti": 1.92, "its C to the face's Ti": 2.42}, "its_most_stretched_bond": "Mo–C, by 81%", "bader_charge_of_the_bound_molecule_e": -0.41, "binding_energy_eV": {"r²SCAN+rVV10": -2.78, "rev-vdW-DF2": -2.62, "optB88-vdW": -2.68, "spread": "0.16 eV (6%)"}, "vibrations": "calculated"}, "fastest_reaction_by_r²SCAN+rVV10_at_250_C": {"equation": "Mo(PhEt)₂ → C₁₆H₁₉Mo* + H*, by C–H scission", "doubts": ["Some of these results are doubtful; see the notes after them."], "sort": "scission of one of its C–H bonds", "lengths_at_its_top_Å": {"C–H, parting": 1.35}, "bader_charge_of_the_gas's_atoms_at_its_end_e": -1.21, "reaction_energy_eV": {"r²SCAN+rVV10": -3.51, "rev-vdW-DF2": -3.32, "optB88-vdW": -3.47, "spread": "0.19 eV (5%)"}, "vibrations": "calculated", "log10_prefactor_per_second_at_250_C": 14.7, "notes_on_the_results": {"doubts": ["On its path the molecule comes near its periodic image, so the values include that contact.", "Its reaction energy is that of a lower form of the product, to which no way was calculated."]}}, "notes_on_the_results": {"doubts": ["The bound molecule has a bond far longer than in the gas (Mo–C, by 81%), so it's only loosely called whole. Its binding, and the barriers that count from it, are those of a molecule that has already opened or partly come apart."]}}, "SiO₂": {"whole_molecule": {"held_by": "no bond or hydrogen bond, going by distances", "shortest_distances_Å": {"its Mo to the face's H": 2.83}, "bader_charge_of_the_bound_molecule_e": 0.12, "binding_energy_eV": {"r²SCAN+rVV10": -1.25, "rev-vdW-DF2": -1.07, "optB88-vdW": -1.46, "HSE06-D3(BJ)": -1.32, "ωB97M-V": -1.36, "spread": "0.39 eV (31%)"}, "vibrations": "calculated", "desorption": {"log10_prefactor_per_second_at_250_C": 18.4, "log10_rate_constant_per_second": {"r²SCAN+rVV10": [5.3, 7.8, 9.5], "rev-vdW-DF2": [7.4, 9.5, 10.9], "optB88-vdW": [2.8, 5.8, 7.8], "HSE06-D3(BJ)": [4.4, 7.1, 8.9], "ωB97M-V": [4.0, 6.8, 8.6], "spread": [4.6, 3.7, 3.1]}}}, "fastest_reaction_by_r²SCAN+rVV10_at_250_C": {"equation": "O–H* + Mo(PhEt)₂ → O–Mo(PhEt)(PhEt·H)*", "doubts": ["Its top is the highest structure on the lowest way through all that DFT's search calculated, and may be no true saddle.", "Some of these results are doubtful; see the notes after them."], "sort": "addition of the face's O–H to its PhEt ligand and its Mo", "lengths_at_its_top_Å": {"O–H, parting": 2.18, "H–C, forming": 1.13, "Mo–O, forming": 3.33}, "bader_charge_of_the_gas's_atoms_at_its_end_e": 0.81, "reaction_energy_eV": {"r²SCAN+rVV10": -1.13, "rev-vdW-DF2": -1.01, "optB88-vdW": -1.49, "HSE06-D3(BJ)": -1.05, "spread": "0.48 eV (42%)"}, "vibrations": "calculated", "log10_prefactor_per_second_at_250_C": 12.7, "notes_on_the_results": {"doubts": ["An approximate top stands in for its transition state, so its rate is rough. By r²SCAN+rVV10 at 250 °C its product mostly falls back, so its rate rests on the assumed further step, and would be higher if that is quicker.", "Its reaction energy is that of a lower form of the product, to which no way was calculated."]}}, "other_reactions": [{"equation": "Mo(PhEt)₂ → Mo(PhEt)* + PhEt", "doubts": ["Some of these results are doubtful; see the notes after them."], "r²SCAN+rVV10": {"reaction_energy_with_the_by_product_in_the_gas_eV": 1.58}, "notes_on_the_results": {"doubts": ["Its top is a constrained structure, and no saddle."]}}]}}, "co_reactant_on_the_clean_surface": {"TiSi₂(001)": {"cell": "1.57 nm², 96 atoms before the gas, 3×3 k-points and 510 eV", "whole_molecule": {"held_by": "no bond or hydrogen bond, going by distances", "shortest_distances_Å": {"its H to the face's Ti": 2.03}, "its_most_stretched_bond": "H–H, by 6%", "bader_charge_of_the_bound_molecule_e": -0.09, "binding_energy_eV": {"r²SCAN+rVV10": -0.43, "rev-vdW-DF2": -0.39, "optB88-vdW": -0.37, "spread": "0.06 eV (14%)"}, "vibrations": "calculated", "desorption": {"log10_prefactor_per_second_at_250_C": 14.7, "log10_rate_constant_per_second": {"r²SCAN+rVV10": [10.8, 11.5, 12.0], "rev-vdW-DF2": [11.2, 11.9, 12.3], "optB88-vdW": [11.5, 12.1, 12.5], "spread": [0.7, 0.6, 0.5]}}}, "fastest_reaction_by_r²SCAN+rVV10_at_250_C": {"equation": "H₂ → H* + H*", "doubts": ["Some of these results are doubtful; see the notes after them."], "sort": "scission of its H–H bond", "lengths_at_its_top_Å": {"H–H, parting": 1.29}, "bader_charge_of_the_gas's_atoms_at_its_end_e": -1.39, "barrier_eV": {"r²SCAN+rVV10": 0.38, "rev-vdW-DF2": 0.41, "optB88-vdW": 0.44, "spread": "0.06 eV (16%)"}, "top_eV": {"r²SCAN+rVV10": -0.05, "rev-vdW-DF2": 0.02, "optB88-vdW": 0.07, "spread": "0.12 eV"}, "reaction_energy_eV": {"r²SCAN+rVV10": -0.54, "rev-vdW-DF2": -0.45, "optB88-vdW": -0.41, "spread": "0.13 eV (24%)"}, "vibrations": "calculated", "log10_prefactor_per_second_at_250_C": 12.5, "notes_on_the_results": {"doubts": ["By r²SCAN+rVV10 at 250 °C its H could return within a second, so its rate holds only if that H is carried off."]}}, "log10_rate_of_the_fastest_reaction_per_site_per_second": {"r²SCAN+rVV10": [4.7, 4.5, 4.4], "rev-vdW-DF2": [3.8, 3.8, 3.8], "optB88-vdW": [3.2, 3.3, 3.4], "spread": [1.5, 1.2, 1.0]}}}, "comparison": {"about": "These are calculated steps on ideal slabs, and no forecast of whether or where a film grows, even where the methods agree. A rule that we built on such steps called 22 of 50 published cases of selective deposition rightly (44%), where always saying “no selectivity” gets 25. What follows comes from the same states as the rates above. The precursor's uptake is how often an empty site gains it for at least a second. Where the bound molecule stays that long, every collision is assumed to count, less any that a calculated saddle before that state turns back. Otherwise it's the collisions times the chance of its likeliest reaction that leaves its central atom there. It has a range where a product can fall back or carry that atom off, or where the whole molecule, if it ignored its neighbours, would fill most sites but leaves within a second, as the further step that uses that state up takes a second or no time. Where r²SCAN+rVV10 has a by-product leave within that second, its calculated exit is the further step, and gives no range.", "log10_of_the_precursor's_uptake_on_TiSi₂(001)_over_that_on_SiO₂": {"r²SCAN+rVV10": ["5.9 to 7.4", "5.9 to 9.7", "5.9 to 11.3"], "rev-vdW-DF2": ["6.5 to 8.9", "6.4 to 10.9", "6.3 to 12.3"], "optB88-vdW": ["0.0 to 3.2", "2.0 to 6.3", "2.6 to 8.4"], "spread": [6.5, 4.6, 3.9]}, "at_250_C": "By r²SCAN+rVV10, on TiSi₂(001) the precursor binds by 2.8 eV and stays, and is assumed to be taken up at every collision, which is an upper limit, as any barrier on its way in is left out. On TiSi₂(001) its bound state already has a bond far longer than in the gas, and so is partly reacted. On SiO₂ the precursor is taken up by reacting (O–H* + Mo(PhEt)₂ → O–Mo(PhEt)(PhEt·H)*), at very roughly 10^-6 s⁻¹, or at very roughly 10^-2 s⁻¹ if that product, which can fall back, is used up at once. On SiO₂ the top is approximate, so the rate is rough. On SiO₂ that reaction may have an easier way than the one that is given, so the rate may be too low. Its calculated uptake is at least tenfold faster on TiSi₂(001) by all 3 methods."}, "run_times": {"about": "Measured hours of all the calculations that this pair draws on, most of which other records share. A card is a GPU.", "programs": ["dft", "dft", "PET-MAD-S 1.6.0", "dft-python", "simple-dftd3 1.7"], "r²SCAN+rVV10": {"core_hours": 1973.71, "card_hours": 1.13}, "rev-vdW-DF2": {"core_hours": 44.48}, "optB88-vdW": {"core_hours": 45.98}, "HSE06-D3(BJ)": {"core_hours": 58.28, "card_hours": 0.09}, "ωB97M-V": {"core_hours": 278.64, "card_hours": 0.13}, "searches, and other runs": {"core_hours": 370.21, "card_hours": 0.22}}}